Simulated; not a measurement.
{"material": "Cr(110) on ZrO₂(001) (tetragonal zirconia structure)", "family": "metal films on oxides and halides", "design": {"metal": "Cr(110)", "substrate": "t-ZrO2(001)"}, "interface": "Cr(110) on ZrO₂(001) (tetragonal zirconia structure)", "metal_structure": "bcc", "model": "A clean film on a clean face, at 0 K. It is strained to a common cell with at least six of its atoms to a layer, and never to a smaller one or a multiple of that, even where the two lattices match, so it usually meets the face at many different sites. The work of adhesion is the work to part them, or twice the metal's surface energy if that is less. The contact angle follows from it by the Young–Dupré equation.", "method": "r²SCAN+rVV10 with PAW at 450 eV, in our DFT code. The learned potential PET-MAD searched for the face's reconstruction and the film's placing, and DFT relaxed the lowest that it found, with the ceramic's lower half held and the film's outer layers rigid. There is no dipole correction. Each material's crystal and surface energy, and an insulator's band edges, were calculated once beforehand, and aren't among this design's timed runs.", "check_against_measurements": {"summary": "The work of adhesion was compared with published wetting, mostly read at second hand (Harding 1970, Ogino 1973, Li 1992, Gladkikh 2015, and others). Nearly all is of liquid drops, whose works were divided by 0.78, the median ratio of the liquids' measured tensions to the calculated surface energies. On 46 pairs, changes were 0.73 J/m² off, against 0.84 for predicting none, but changes of substrate alone were no better than predicting none, and Fe, Co and Ni on silica came out about 1 J/m² too low. So the least change is supported only for a change of metal. A single contact angle, fitted to all pairs, does better, at 0.60. Pairs that reacted in the laboratory were left out, though some are allowed here, such as Ti on MgO. The angle was not scored, and the height and the barrier are unchecked. Three pairs that were found later, on Y₂O₃ and BaTiO₃, were missed by 0.4 to 0.6 J/m², and leave those figures nearly as they are. Only 16 of the listed crystals were compared, so the rest are unchecked, as are films of Sb, Bi and compounds.", "properties": {"work of adhesion": {"bar": "missed, with an error in a change of 0.73 J/m² where at most 0.45 was allowed, and 73% of signs right where 80% were needed", "least_change_taken_as_resolved": "0.8 J/m²"}}, "failed": {"a work of adhesion's change between two substrates": "an error in a change of 0.68 J/m², against a bar of 0.45 and 0.60 for predicting no change"}}, "known_limit": "The work to part is the strained film's, while the metal's surface energy is the unstrained one. The contact angle, the cap on the work of adhesion and any interface energy therefore mix the two, and may be biased where the strain changes the film's area by over 5%, as it does in this cell. The size of that bias wasn't calculated.", "warnings": ["This method makes chromium far too magnetic, with 2.4 to 2.8 μB inside test films and a lattice constant of 2.945 Å in our DFT code, and 2.7 μB and 2.950 Å for the crystal in VASP, against a measured 0.62 μB and 2.884 Å (as quoted by Harris-Lee et al. 2021, arXiv:2103.02532). Held nonmagnetic, in cells of other strains, its surface energy was a quarter higher, and its work to part about 0.1 J/m² higher on three oxides and 1.0 higher on one nitride. So its values needn't be real chromium's.", "The pair was screened for reactions by a potential with no spin, which can miss this metal's."], "work_of_adhesion_J_per_m2": 2.18, "work_to_part_J_per_m2": 2.18, "work_to_part_before_sides_relax_J_per_m2": 2.63, "work_to_part_by_PET_MAD_J_per_m2": 2.32, "contact_angle_degrees": 108, "metal_surface_energy_J_per_m2": 3.13, "ceramic_surface_energy_mean_of_both_faces_J_per_m2": 1.67, "first_layer_above_highest_ceramic_atom_angstrom": 1.63, "first_layer_to_nearest_ceramic_atom": {"Cr–O": {"least_angstrom": 1.9, "mean_angstrom": 2.19}, "Cr–Zr": {"least_angstrom": 2.97, "mean_angstrom": 3.09}}, "area_angstrom2": 77.5, "film_principal_strains": [0.0567, -0.0037], "angle_as_laid_between_film_shortest_in_plane_bond_and_face_shortest_repeat_degrees": 26.6, "k_mesh": [5, 2, 1], "electron_barrier_with_HSE06_edges_eV": 1.17, "ceramic_HSE06_gap_on_its_mesh_eV": 5.71, "barrier_range_over_the_middle_atoms_eV": 0.24, "barrier_definition": "The bulk's HSE06 conduction edge, lined up on the electrostatic potential at the slab's middle atoms, less the slab's r²SCAN+rVV10 Fermi level. The range is the span of those atoms' line-ups. That span is between single sites of a thin, relaxed slab, and isn't the mean's error. In 101 test designs the innermost atoms alone moved the mean by at most about 0.25 eV.", "bulk_HSE06_and_r2SCAN_edges_seconds_on_16_CPUs": 43, "structure_relaxed_by_PET_MAD": {"cell_angstrom": [[3.593, 3.593, 0.0], [-10.78, 10.78, 0.0], [0.0, 0.0, 28.175]], "elements": ["O", "O", "O", "O", "O", "O", "Zr", "Zr", "Zr", "Zr", "Zr", "Zr", "O", "O", "O", "O", "O", "O", "O", "O", "O", "O", "O", "O", "Zr", "Zr", "Zr", "Zr", "Zr", "Zr", "O", "O", "O", "O", "O", "O", "O", "O", "O", "O", "O", "O", "Zr", "Zr", "Zr", "Zr", "Zr", "Zr", "O", "O", "O", "O", "O", "O", "O", "O", "O", "O", "O", "O", "Zr", "Zr", "Zr", "Zr", "Zr", "Zr", "O", "O", "O", "O", "O", "O", "Cr", "Cr", "Cr", "Cr", "Cr", "Cr", "Cr", "Cr", "Cr", "Cr", "Cr", "Cr", "Cr", "Cr", "Cr", "Cr", "Cr", "Cr", "Cr", "Cr", "Cr", "Cr", "Cr", "Cr", "Cr", "Cr", "Cr", "Cr", "Cr", "Cr", "Cr", "Cr", "Cr", "Cr", "Cr", "Cr", "Cr", "Cr", "Cr", "Cr", "Cr", "Cr", "Cr", "Cr", "Cr", "Cr", "Cr", "Cr"], "positions_angstrom": [[-5.426, 7.185, 5.5], [-5.426, 10.779, 5.5], [-1.832, 3.592, 5.5], [-1.832, 7.185, 5.5], [-9.019, 10.779, 5.5], [1.761, 3.592, 5.5], [-3.631, 10.779, 6.444], [-7.224, 10.779, 6.444], [-0.037, 7.185, 6.444], [-3.631, 7.185, 6.444], [3.556, 3.592, 6.444], [-0.037, 3.592, 6.444], [-7.218, 8.982, 7.387], [-7.218, 12.576, 7.387], [-3.624, 5.389, 7.387], [-3.624, 8.982, 7.387], [-0.031, 1.795, 7.387], [-0.031, 5.389, 7.387], [-5.412, 7.186, 8.101], [-5.412, 10.779, 8.101], [-1.818, 3.592, 8.101], [-1.818, 7.186, 8.101], [-9.006, 10.779, 8.101], [1.775, 3.592, 8.101], [-5.389, 8.983, 9.085], [-8.983, 8.983, 9.085], [-1.796, 5.389, 9.085], [-5.389, 5.389, 9.085], [-8.983, 12.576, 9.085], [-1.796, 1.796, 9.085], [-7.187, 8.984, 10.118], [-7.187, 12.577, 10.118], [-3.594, 5.39, 10.118], [-3.594, 8.984, 10.118], [-0.0, 1.797, 10.118], [-0.0, 5.39, 10.118], [-5.393, 7.177, 10.739], [-5.389, 10.776, 10.724], [-1.795, 3.589, 10.724], [-1.795, 7.177, 10.718], [-8.982, 10.771, 10.718], [1.794, 3.583, 10.739], [-3.599, 10.708, 11.719], [-7.182, 10.731, 11.691], [0.004, 7.138, 11.691], [-3.585, 7.119, 11.7], [-7.178, 14.306, 11.7], [-0.005, 3.522, 11.719], [-7.145, 8.946, 12.756], [-7.251, 12.521, 12.734], [-3.658, 5.334, 12.734], [-3.626, 8.905, 12.79], [-0.032, 1.718, 12.79], [0.042, 5.352, 12.756], [-5.444, 7.128, 13.35], [-5.317, 10.75, 13.328], [-1.724, 3.563, 13.327], [-1.864, 7.122, 13.322], [-9.051, 10.715, 13.322], [1.743, 3.534, 13.35], [-5.419, 8.924, 14.278], [-5.337, 12.535, 14.298], [-1.744, 5.348, 14.298], [-1.802, 8.924, 14.292], [1.791, 1.737, 14.292], [1.768, 5.33, 14.278], [-7.175, 9.618, 15.253], [-7.153, 12.154, 15.245], [-3.56, 4.967, 15.245], [-3.667, 9.39, 15.475], [-0.074, 2.203, 15.475], [0.012, 6.025, 15.253], [-1.254, 3.282, 16.894], [1.363, 2.807, 16.87], [-0.77, 7.406, 16.686], [-7.016, 8.611, 16.867], [-3.958, 7.965, 16.831], [-6.462, 12.957, 16.885], [0.171, 5.017, 16.867], [-0.364, 0.778, 16.831], [-2.868, 5.77, 16.885], [-4.847, 10.469, 16.894], [-5.824, 6.401, 16.87], [-7.957, 10.999, 16.686], [-1.298, 5.383, 18.696], [1.764, 4.762, 18.713], [-4.273, 5.934, 18.69], [-6.629, 10.766, 18.642], [-3.633, 10.141, 18.733], [-9.585, 11.354, 18.665], [-0.04, 2.954, 18.733], [-7.867, 13.121, 18.69], [-3.036, 3.579, 18.642], [-5.423, 8.356, 18.713], [-2.398, 7.761, 18.665], [-8.485, 8.977, 18.696], [-1.542, 3.261, 20.592], [1.453, 2.662, 20.592], [-0.943, 7.454, 20.592], [-6.932, 8.651, 20.592], [-3.938, 8.052, 20.592], [-6.333, 12.844, 20.592], [0.255, 5.058, 20.592], [-0.344, 0.866, 20.592], [-2.74, 5.657, 20.592], [-5.135, 10.448, 20.592], [-5.734, 6.256, 20.592], [-8.13, 11.047, 20.592], [-1.242, 5.357, 22.675], [1.752, 4.758, 22.675], [-4.237, 5.956, 22.675], [-6.633, 10.748, 22.675], [-3.638, 10.149, 22.675], [-9.627, 11.347, 22.675], [-0.044, 2.962, 22.675], [-7.83, 13.143, 22.675], [-3.039, 3.561, 22.675], [-5.435, 8.352, 22.675], [-2.44, 7.753, 22.675], [-8.429, 8.951, 22.675]]}, "structure_relaxed_by_DFT": {"cell_angstrom": [[3.593, 3.593, 0.0], [-10.78, 10.78, 0.0], [0.0, 0.0, 28.175]], "elements": ["O", "O", "O", "O", "O", "O", "Zr", "Zr", "Zr", "Zr", "Zr", "Zr", "O", "O", "O", "O", "O", "O", "O", "O", "O", "O", "O", "O", "Zr", "Zr", "Zr", "Zr", "Zr", "Zr", "O", "O", "O", "O", "O", "O", "O", "O", "O", "O", "O", "O", "Zr", "Zr", "Zr", "Zr", "Zr", "Zr", "O", "O", "O", "O", "O", "O", "O", "O", "O", "O", "O", "O", "Zr", "Zr", "Zr", "Zr", "Zr", "Zr", "O", "O", "O", "O", "O", "O", "Cr", "Cr", "Cr", "Cr", "Cr", "Cr", "Cr", "Cr", "Cr", "Cr", "Cr", "Cr", "Cr", "Cr", "Cr", "Cr", "Cr", "Cr", "Cr", "Cr", "Cr", "Cr", "Cr", "Cr", "Cr", "Cr", "Cr", "Cr", "Cr", "Cr", "Cr", "Cr", "Cr", "Cr", "Cr", "Cr", "Cr", "Cr", "Cr", "Cr", "Cr", "Cr", "Cr", "Cr", "Cr", "Cr", "Cr", "Cr"], "positions_angstrom": [[-5.426, 7.185, 5.5], [-5.426, 10.779, 5.5], [-1.832, 3.592, 5.5], [-1.832, 7.185, 5.5], [-9.019, 10.779, 5.5], [1.761, 3.592, 5.5], [-3.631, 10.779, 6.444], [-7.224, 10.779, 6.444], [-0.037, 7.185, 6.444], [-3.631, 7.185, 6.444], [3.556, 3.592, 6.444], [-0.037, 3.592, 6.444], [-7.218, 8.982, 7.387], [-7.218, 12.576, 7.387], [-3.624, 5.389, 7.387], [-3.624, 8.982, 7.387], [-0.031, 1.795, 7.387], [-0.031, 5.389, 7.387], [-5.412, 7.186, 8.101], [-5.412, 10.779, 8.101], [-1.818, 3.592, 8.101], [-1.818, 7.186, 8.101], [-9.006, 10.779, 8.101], [1.775, 3.592, 8.101], [-5.389, 8.983, 9.085], [-8.983, 8.983, 9.085], [-1.796, 5.389, 9.085], [-5.389, 5.389, 9.085], [-8.983, 12.576, 9.085], [-1.796, 1.796, 9.085], [-7.187, 8.984, 10.118], [-7.187, 12.577, 10.118], [-3.594, 5.39, 10.118], [-3.594, 8.984, 10.118], [0.0, 1.797, 10.118], [0.0, 5.39, 10.118], [-5.379, 7.186, 10.726], [-5.385, 10.786, 10.716], [-1.792, 3.599, 10.716], [-1.793, 7.184, 10.712], [-8.98, 10.778, 10.712], [1.808, 3.592, 10.726], [-3.596, 10.797, 11.723], [-7.19, 10.776, 11.711], [-0.002, 7.183, 11.711], [-3.587, 7.191, 11.736], [-7.18, 14.378, 11.736], [-0.002, 3.61, 11.723], [-7.09, 9.0, 12.676], [-7.183, 12.561, 12.748], [-3.589, 5.374, 12.748], [-3.515, 8.999, 12.74], [0.078, 1.812, 12.74], [0.098, 5.407, 12.676], [-5.284, 7.211, 13.388], [-5.258, 10.811, 13.373], [-1.665, 3.624, 13.373], [-1.818, 7.17, 13.352], [-9.005, 10.763, 13.352], [1.904, 3.618, 13.388], [-5.3, 9.014, 14.338], [-5.377, 12.579, 14.353], [-1.784, 5.392, 14.353], [-1.731, 8.98, 14.284], [1.863, 1.793, 14.284], [1.887, 5.421, 14.338], [-7.132, 9.323, 15.119], [-7.212, 12.16, 15.374], [-3.618, 4.972, 15.374], [-3.457, 9.303, 15.376], [0.136, 2.116, 15.376], [0.055, 5.73, 15.119], [-1.767, 3.536, 17.148], [1.13, 3.013, 16.985], [-1.137, 7.657, 16.992], [-7.181, 8.86, 16.962], [-4.137, 8.251, 16.972], [-6.617, 13.177, 16.985], [0.006, 5.267, 16.962], [-0.544, 1.064, 16.972], [-3.024, 5.99, 16.985], [-5.36, 10.723, 17.148], [-6.057, 6.607, 16.985], [-8.324, 11.25, 16.992], [-1.492, 5.652, 19.082], [1.524, 5.013, 19.082], [-4.488, 6.238, 19.066], [-6.874, 11.025, 19.095], [-3.872, 10.425, 19.104], [-9.858, 11.619, 19.064], [-0.278, 3.238, 19.104], [-8.082, 13.426, 19.066], [-3.281, 3.838, 19.095], [-5.662, 8.607, 19.082], [-2.67, 8.025, 19.064], [-8.679, 9.246, 19.082], [-1.78, 3.541, 21.153], [1.214, 2.942, 21.153], [-1.182, 7.733, 21.153], [-7.171, 8.931, 21.153], [-4.176, 8.332, 21.153], [-6.572, 13.124, 21.153], [0.016, 5.338, 21.154], [-0.583, 1.145, 21.154], [-2.978, 5.937, 21.154], [-5.374, 10.728, 21.154], [-5.973, 6.536, 21.154], [-8.368, 11.327, 21.154], [-1.481, 5.637, 23.236], [1.514, 5.038, 23.236], [-4.476, 6.236, 23.236], [-6.871, 11.027, 23.236], [-3.877, 10.428, 23.236], [-9.866, 11.626, 23.236], [-0.283, 3.242, 23.236], [-8.069, 13.423, 23.236], [-3.278, 3.84, 23.236], [-5.673, 8.632, 23.236], [-2.679, 8.033, 23.236], [-8.668, 9.231, 23.236]]}, "run_times": ["search of a film's placings with PET-MAD (120 atoms): 117 s on 16 vCPUs (AMD EPYC).", "r²SCAN+rVV10 relaxation of a slab in our DFT code (120 atoms): 1,292 s on 60 vCPUs (AMD EPYC).", "r²SCAN+rVV10 relaxation of a slab in our DFT code, 5 runs (48 to 72 atoms): 70 to 252 s each on 16 vCPUs (AMD EPYC, Intel Xeon).", "r²SCAN+rVV10 levels of a slab in our DFT code (120 atoms): 86 s on 60 vCPUs (AMD EPYC)."]}